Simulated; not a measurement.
{"formula": "Na3Cu3As2", "space_group": "R-3m", "property": "relaxed structure and formation energy", "method": {"name": "r²SCAN", "program": "dft", "known_error": "On compounds other than oxides and halides in our tests, it missed measured formation enthalpies by 0.06 eV per atom and volumes by 1.6% on average. Its competing phases and elements may have used any of our builds. Put on one zero, their energies agreed within 0.13 meV per atom in nine of ten, but about one magnetic run in fifty ended in another state."}, "notes": ["A learned potential took the relaxation's first steps, and DFT finished it. No distortion of lower symmetry was looked for, except any that an order of spins or orbitals brings, so the crystal may be unstable against one.", "The hull is built from a list of measured and predicted phases of these elements, in the same method. Most of those were relaxed by a learned potential and then loosely by DFT, which in a few left the potential's cell as it was.", "In our tests the cohesive energies of 22 transition metals missed by 0.4 eV per atom on average, and a compound carries its elements' errors in proportion.", "A label such as Na1 counts that element's sites, in the structure's order.", "The formation energy is relative to bcc Na, fcc Cu and black As (not its usual form).", "Our list of phases has no other structure of this formula, so none was compared."], "caution": "Some of these results are doubtful; see the notes after them.", "values": {"formation_energy_eV_per_atom": -0.379, "energy_above_hull_meV_per_atom": 0, "cohesive_energy_eV_per_atom": 2.96, "band_gap_eV": 0.45, "gap_is_direct": false, "least_direct_gap_eV": 0.69, "density_g_per_cm3": 4.4, "volume_Å3_per_atom": 19.32, "magnetic_order": "none", "dimensions_of_bonding": 3, "is_polar": false, "nearest_neighbours_Å": {"Cu–As": 2.35, "Na–As": 3.01}, "neighbours": {"Na1": "6 As at 3.35 Å and 6 Na at 3.37 Å [NaAs₆ octahedron, angles 78 to 102°]", "Na2": "4 As at 3.01 Å [NaAs₄, with angles of 89 and 120°]", "Cu": "2 As at 2.35 Å (180° apart) and 4 Cu at 2.60 Å", "As": "3 Cu at 2.35 Å and 7 Na (4 at 3.01 and 3 at 3.35 Å)"}, "shortest_distances_of_other_pairs_Å": {"Na–Cu": 3.15}, "lowest_mixture_of_other_formulas": [{"formula": "Na2CuAs", "space_group": "Cmcm", "share_of_atoms": 0.667, "formation_energy_eV_per_atom": -0.467, "structure_is_from": "the Materials Project"}, {"formula": "NaCu2As2", "space_group": "I4/mmm", "share_of_atoms": 0.208, "formation_energy_eV_per_atom": -0.271, "structure_is_from": "OQMD"}, {"formula": "Cu", "share_of_atoms": 0.125}], "energy_above_that_mixture_meV_per_atom": -12}, "structure": {"cell": {"a": 5.209, "c": 19.732}, "sites": [["Na", "3a", 0, 0, 0], ["Na", "6c", 0, 0, 0.4104], ["Cu", "9d", 0.5, 0, 0.5], ["As", "6c", 0, 0, 0.2581]], "relaxed_in": "r²SCAN", "before_relaxation": {"source": "a guess, made by putting other elements into another crystal's structure, and relaxing or resizing it with learned potentials", "space_group": "R-3m", "cell": {"a": 5.242, "c": 19.324}, "sites": [["Na", "3a", 0, 0, 0], ["Na", "6c", 0, 0, 0.4103], ["Cu", "9d", 0.5, 0, 0.5], ["As", "6c", 0, 0, 0.2591]]}}, "notes_on_the_results": {"notes": ["With a gap as narrow as this crystal's, r²SCAN can put the wrong valley lowest, as it does in Ge.", "Through its 6 As, Na1 shares faces with 6 Na, edges with 6 Na, and corners with 6 Na (Na–As–Na 154°). Through its 4 As, Na2 shares faces with 3 Na, edges with 3 Na, and corners with 9 Na (Na–As–Na 120 to 154°). That count leaves out Cu.", "The relaxed crystal is itself among the listed phases, one built by analogy with a form of K₃Cu₃As₂.", "No moments survive from a start with parallel spins.", "The band gap is indirect, from the zone-boundary point k = (0, 0, 1.5) to Γ. The least direct gap lies at a point near k = (0, 0, 0.71). Here k is in the reciprocal axes of the conventional cell.", "In r²SCAN, a gap as narrow as this crystal's is often half the real one, or less."]}, "run_times": {"relaxation_and_ground_state": ["The learned potential PET-MAD, first guess at the structure, which DFT may not use (8 atoms): 10 s on 4 vCPUs (AMD EPYC).", "r²SCAN single point, 3 runs (8 atoms): from 10 s (108 k-points, spin-polarised) to 12 s (288 k-points) on 4 vCPUs (Intel Xeon), summing to 33 s.", "r²SCAN relaxation (8 atoms, 196 k-points, 5 steps): 13 s on 4 vCPUs (Intel Xeon).", "r²SCAN single point with band energies, 6 runs (8 atoms, 196 k-points): from 12 s (bands at 7 k-points) to 20 s (bands at 91 k-points) on 4 vCPUs (Intel Xeon), summing to 87 s.", "Together these used 9.5 vCPU-minutes."]}}